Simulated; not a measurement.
{"series": "an adatom's exchange into the top layer, as the crystal changes (dopant: Zn; its sublattice: cation sites; face: (10-10); cover: none)", "what_changes": "the crystal", "about": "These values are gathered from the members' own records, and the series may have further members that aren't given here. A pair of members is compared in the methods that have both. The methods disagree on it if two put it in opposite orders, each by more than any stated margin, and it's otherwise too close to tell if one is within that margin. Signs are counted likewise. A percentage is null where the mean size is within the margin. Agreement between methods doesn't show that they're right.", "quantities": [{"quantity": "the barrier from the lowest earlier minimum on the surface to the saddle, in eV", "methods_and_checks": ["Plane-wave PAW DFT on slabs in the DFT code, with no zero-point terms. A learned potential proposed the structures, r²SCAN+rVV10 converged them, and any other method is a single point on those. This sort of step hasn't been checked against measurements. Where 17 of our saddles' energies from the gas were set against experiments, mostly for small molecules on silicon and metals, r²SCAN+rVV10 was off by 0.38 eV on average (70% of their mean size), and too low in 16. On the same structures the error was 0.30 eV (55%) in rev-vdW-DF2, 0.28 eV (51%) in RPBE. RPBE has no dispersion term, so can put a state that dispersion binds, as it does a large adsorbed molecule, far too high. The methods' agreement is therefore also counted without it."], "members": [{"member": "AlN", "r²SCAN+rVV10": 2.25, "HSE06-D3(BJ)": 2.31, "rev-vdW-DF2": 2.26, "RPBE": 2.25, "ωB97M-V": 2.34}, {"member": "GaN", "r²SCAN+rVV10": 1.19, "HSE06-D3(BJ)": 1.27, "rev-vdW-DF2": 1.23, "RPBE": 1.22, "ωB97M-V": 1.23}, {"member": "InN", "r²SCAN+rVV10": 0.89, "HSE06-D3(BJ)": 0.98, "rev-vdW-DF2": 0.9, "RPBE": 0.88}], "agreement": {"margin": 0.03, "all methods but RPBE": {"on_each_member's_sign": {"agree": 3, "disagree": 0}, "on_each_pair's_order": {"agree": 3, "disagree": 0}}, "all methods": {"on_each_member's_sign": {"agree": 3, "disagree": 0}, "on_each_pair's_order": {"agree": 3, "disagree": 0}}, "HSE06-D3(BJ) against r²SCAN+rVV10": {"on_each_member's_sign": {"agree": 3, "disagree": 0}, "on_each_pair's_order": {"agree": 3, "disagree": 0}, "mean_difference": 0.0767, "mean_absolute_difference_as_percent_of_the_mean_size": 5.3, "mean_absolute_difference_in_changes_between_members_as_percent_of_their_mean_size": 2.2}, "rev-vdW-DF2 against r²SCAN+rVV10": {"on_each_member's_sign": {"agree": 3, "disagree": 0}, "on_each_pair's_order": {"agree": 3, "disagree": 0}, "mean_difference": 0.02, "mean_absolute_difference_as_percent_of_the_mean_size": 1.4, "mean_absolute_difference_in_changes_between_members_as_percent_of_their_mean_size": 2.2}, "ωB97M-V against r²SCAN+rVV10": {"on_each_member's_sign": {"agree": 2, "disagree": 0}, "on_each_pair's_order": {"agree": 1, "disagree": 0}, "mean_difference": 0.065, "mean_absolute_difference_as_percent_of_the_mean_size": 3.8, "mean_absolute_difference_in_changes_between_members_as_percent_of_their_mean_size": 4.7}, "RPBE against r²SCAN+rVV10": {"on_each_member's_sign": {"agree": 3, "disagree": 0}, "on_each_pair's_order": {"agree": 3, "disagree": 0}, "mean_difference": 0.00667, "mean_absolute_difference_as_percent_of_the_mean_size": 0.9, "mean_absolute_difference_in_changes_between_members_as_percent_of_their_mean_size": 2.9}}}, {"quantity": "the largest rise on the whole way from the reactants to the products, any desorption included, in eV", "methods_and_checks": ["Plane-wave PAW DFT on slabs in the DFT code, with no zero-point terms. A learned potential proposed the structures, r²SCAN+rVV10 converged them, and any other method is a single point on those. This sort of step hasn't been checked against measurements. Where 17 of our saddles' energies from the gas were set against experiments, mostly for small molecules on silicon and metals, r²SCAN+rVV10 was off by 0.38 eV on average (70% of their mean size), and too low in 16. On the same structures the error was 0.30 eV (55%) in rev-vdW-DF2, 0.28 eV (51%) in RPBE. RPBE has no dispersion term, so can put a state that dispersion binds, as it does a large adsorbed molecule, far too high. The methods' agreement is therefore also counted without it."], "members": [{"member": "AlN", "r²SCAN+rVV10": 2.25, "HSE06-D3(BJ)": 2.31, "rev-vdW-DF2": 2.26, "RPBE": 2.25, "ωB97M-V": 2.34}, {"member": "GaN", "r²SCAN+rVV10": 1.19, "HSE06-D3(BJ)": 1.27, "rev-vdW-DF2": 1.23, "RPBE": 1.22, "ωB97M-V": 1.23}, {"member": "InN", "r²SCAN+rVV10": 0.89, "HSE06-D3(BJ)": 0.98, "rev-vdW-DF2": 0.9, "RPBE": 0.88}], "agreement": {"margin": 0.03, "all methods but RPBE": {"on_each_member's_sign": {"agree": 3, "disagree": 0}, "on_each_pair's_order": {"agree": 3, "disagree": 0}}, "all methods": {"on_each_member's_sign": {"agree": 3, "disagree": 0}, "on_each_pair's_order": {"agree": 3, "disagree": 0}}, "HSE06-D3(BJ) against r²SCAN+rVV10": {"on_each_member's_sign": {"agree": 3, "disagree": 0}, "on_each_pair's_order": {"agree": 3, "disagree": 0}, "mean_difference": 0.0767, "mean_absolute_difference_as_percent_of_the_mean_size": 5.3, "mean_absolute_difference_in_changes_between_members_as_percent_of_their_mean_size": 2.2}, "rev-vdW-DF2 against r²SCAN+rVV10": {"on_each_member's_sign": {"agree": 3, "disagree": 0}, "on_each_pair's_order": {"agree": 3, "disagree": 0}, "mean_difference": 0.02, "mean_absolute_difference_as_percent_of_the_mean_size": 1.4, "mean_absolute_difference_in_changes_between_members_as_percent_of_their_mean_size": 2.2}, "ωB97M-V against r²SCAN+rVV10": {"on_each_member's_sign": {"agree": 2, "disagree": 0}, "on_each_pair's_order": {"agree": 1, "disagree": 0}, "mean_difference": 0.065, "mean_absolute_difference_as_percent_of_the_mean_size": 3.8, "mean_absolute_difference_in_changes_between_members_as_percent_of_their_mean_size": 4.7}, "RPBE against r²SCAN+rVV10": {"on_each_member's_sign": {"agree": 3, "disagree": 0}, "on_each_pair's_order": {"agree": 3, "disagree": 0}, "mean_difference": 0.00667, "mean_absolute_difference_as_percent_of_the_mean_size": 0.9, "mean_absolute_difference_in_changes_between_members_as_percent_of_their_mean_size": 2.9}}}, {"quantity": "the reaction energy, in eV", "methods_and_checks": ["Plane-wave PAW DFT on slabs in the DFT code, with no zero-point terms. A learned potential proposed the structures, r²SCAN+rVV10 converged them, and any other method is a single point on those. This sort of step hasn't been checked against measurements. Where 17 of our saddles' energies from the gas were set against experiments, mostly for small molecules on silicon and metals, r²SCAN+rVV10 was off by 0.38 eV on average (70% of their mean size), and too low in 16. On the same structures the error was 0.30 eV (55%) in rev-vdW-DF2, 0.28 eV (51%) in RPBE. RPBE has no dispersion term, so can put a state that dispersion binds, as it does a large adsorbed molecule, far too high. The methods' agreement is therefore also counted without it."], "members": [{"member": "AlN", "r²SCAN+rVV10": 1.57, "HSE06-D3(BJ)": 1.58, "rev-vdW-DF2": 1.61, "RPBE": 1.63, "ωB97M-V": 1.58}, {"member": "GaN", "r²SCAN+rVV10": -0.11, "HSE06-D3(BJ)": -0.21, "rev-vdW-DF2": -0.17, "RPBE": -0.15, "ωB97M-V": -0.31}, {"member": "InN", "r²SCAN+rVV10": -0.67, "HSE06-D3(BJ)": -0.65, "rev-vdW-DF2": -0.75, "RPBE": -0.81}], "agreement": {"margin": 0.03, "all methods but RPBE": {"on_each_member's_sign": {"agree": 3, "disagree": 0}, "on_each_pair's_order": {"agree": 3, "disagree": 0}}, "all methods": {"on_each_member's_sign": {"agree": 3, "disagree": 0}, "on_each_pair's_order": {"agree": 3, "disagree": 0}}, "HSE06-D3(BJ) against r²SCAN+rVV10": {"on_each_member's_sign": {"agree": 3, "disagree": 0}, "on_each_pair's_order": {"agree": 3, "disagree": 0}, "mean_difference": -0.0233, "mean_absolute_difference_as_percent_of_the_mean_size": 5.5, "mean_absolute_difference_in_changes_between_members_as_percent_of_their_mean_size": 5.4}, "rev-vdW-DF2 against r²SCAN+rVV10": {"on_each_member's_sign": {"agree": 3, "disagree": 0}, "on_each_pair's_order": {"agree": 3, "disagree": 0}, "mean_difference": -0.0333, "mean_absolute_difference_as_percent_of_the_mean_size": 7.7, "mean_absolute_difference_in_changes_between_members_as_percent_of_their_mean_size": 5.4}, "ωB97M-V against r²SCAN+rVV10": {"on_each_member's_sign": {"agree": 2, "disagree": 0}, "on_each_pair's_order": {"agree": 1, "disagree": 0}, "mean_difference": -0.095, "mean_absolute_difference_as_percent_of_the_mean_size": 12.5, "mean_absolute_difference_in_changes_between_members_as_percent_of_their_mean_size": 12.5}, "RPBE against r²SCAN+rVV10": {"on_each_member's_sign": {"agree": 3, "disagree": 0}, "on_each_pair's_order": {"agree": 3, "disagree": 0}, "mean_difference": -0.04, "mean_absolute_difference_as_percent_of_the_mean_size": 10.2, "mean_absolute_difference_in_changes_between_members_as_percent_of_their_mean_size": 8.9}}}]}